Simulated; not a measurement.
{"property": "core-level binding energies and their shifts (XPS)", "surface": "bare Si(100), with buckled dimers (p(2×2))", "species": "RuO4 (ruthenium tetroxide), after a reaction on the surface. 4 of its O are each bonded to 1 Si of the surface. It has gone into one of the slab's bonds. Within the slab 1 Si–Si bond opened.", "structure_from": "r²SCAN+rVV10 in our DFT code relaxed it, after a search with a learned potential. That search was for the whole adsorbate and met this product on the way, so other products may lie lower, and the barrier to it wasn't calculated. In that functional it lies at -8.33 eV from the clean slab and the free adsorbate.", "series": ["Core levels of the products of the adsorption of RuO4 on the bare (100) faces of group IV, changing the crystal", "Core levels of the products of the adsorption of RuO4 on Si(100), changing how the surface is ended"], "slab": "The slab was cut from the bulk crystal, with 7 atomic layers and an H-capped back. The lowest 2 layers and their H are held. Here its cell has 56 Si, 16 H, Ru and 4 O in all, on 1.18 nm², which makes 0.85 of the added species per nm². The p(2×2) buckling stands in for the real face's closely related c(4×2).", "definition": "A binding energy is the energy that takes one electron out of that atom's core shell, with the other electrons relaxed and the nuclei held, as in the main line of an X-ray photoelectron spectrum (XPS). It counts from the clean face's vacuum level, with the substrate's own lines held where they are on the clean face, as spectra are aligned in practice. A measured spectrum counts from the sample's Fermi level, and so lies several eV lower, so it's the distances between the lines here, the substrate's included, that compare with one. A shift is this line less the other, so that a positive one is a higher binding energy. Its initial-state part is the change in the depth of the shell's Kohn–Sham level without a hole, and its final-state part is the rest, which is negative where the hole is better screened. Satellites, multiplets and vibrations are left out.", "method": "Plane-wave PAW DFT in VASP 6.6.1, in r²SCAN, HSE06 and PBEsol, all on that one structure, with a cutoff of 450 eV, real-space projectors, Gaussian smearing of 0.05 eV, a shifted 2×2 mesh, and the Coulomb kernel cut off across the vacuum. The PAW files are Si_GW, H, Ru and O. Each energy is the difference of two self-consistent total energies, with and without the hole (ΔSCF). The hole is spherical and has no spin, and the rest of the core is frozen. The runs are spin-polarised, with the total moment held at 2 μB. The electron leaves the slab. Our own classical correction turns the thin slab, with a hole in every cell, into a thick solid with one hole. It treats the hole as a charge in a layered dielectric (after Komsa and Pasquarello, Phys. Rev. Lett. 110, 095505, 2013), whose permittivity is the slab's own answer to a field in r²SCAN. With a hole the bands' fillings are held, with few or no empty bands, so VASP's warnings of too few bands and of their order are expected. The energy is minimised until a step gains under 3 meV, or for at most 21 steps (twice, if those still gain over 30), in PBEsol from the ground state's orbitals, and then in each other functional from the last one's. That aims at the state which grows out of the ground state, though where the hole pulls an empty level down, electrons can drift into it. HSE06 took one point of that mesh, plus r²SCAN's change from there to the whole mesh. Charges are Bader's, from critic2, and count the hole's own. They're only a rough guide to a shift, since a hole makes its atom's basin swell, and the border between two atoms of one element moves easily. So a species' gain of Bader electrons overstates what the hole draws from the slab, most of all where its atom is bonded to the surface. A bond here is a distance within about 0.4 Å of the sum of two covalent radii.", "scale": "The calculation gives only differences, so each functional is made to match one measured line of each element, which no shift depends on: Ru 3d5/2 at 280 eV from the Fermi level in ruthenium (as given by the X-Ray Data Booklet), with HSE06 made to match r²SCAN on RuCp2 gas instead; O 1s at 539.9 eV in H2O gas (as given by Ozaki et al., 2016); Si 2p3/2 at 107.1 eV in SiH4 gas (our estimate from the 107.3 eV that Ozaki et al., 2016 give for Si 2p, which we take for the doublet's centre). ", "known_errors": "Our lab check was on bare and ended faces of Si, Ge, diamond and SiC, small organic molecules on Si and Ge, and bare III–V faces. r²SCAN missed 31 measured shifts between two lines of one element in one sample by 0.12 eV on average, or 25% of their mean size (HSE06 by 0.12 eV and PBEsol by 0.14 eV), and by 0.6 at most, and had the right sign in 24 of the 25 of 0.2 eV or more. It missed 6 distances between lines of unlike elements by 0.17 eV on average, or 0.06% (HSE06 by 0.16 eV and PBEsol by 0.24 eV), and by 0.3 at most. In a change of those from one species or surface to another it missed by 0.23 eV, or 25% of the changes' mean size. That met our own marks. It had no case like this one, with such a species on this sort of substrate, so these values' errors may be larger. A transition metal's own line in a compound is less sure: r²SCAN missed 6 measured shifts of Ti, Cr, Fe and Co between gases by 0.45 eV on average, or 18% (HSE06 by 0.30 eV). The scale of Ru is set in a metallic crystal, and carries over to other materials less well. On such scales r²SCAN's binding energies of gases were off from measurements by -0.1 to +0.1 eV for Sn, -1.2 to -0.3 eV for Ti, -1.1 to -0.3 eV for Cr, +0.3 to +0.4 eV for Fe and +0.2 to +0.9 eV for Co (at most 0.3%), and no other element was tested. A distance between such a line and another element's has that error too, and shifts between like compounds should be surer. On the molecules by which we chose the PAW files, r²SCAN's shifts differed on average from those of all-electron PySCF, whose whole core relaxes, by 0.34 eV for Ru (5%; 3 molecules; 0.07 eV in the final-state part alone), 0.03 eV for O (2%; 8 molecules; 0.05 eV in the final-state part alone) and 0.18 eV for Si (7%; 6 molecules; 0.11 eV in the final-state part alone). In tests on a few insulators and semiconductors, a line moved by 0.03 eV on average and 0.16 at most with the holes twice as far apart, at the same coverage (21 holes, in PBEsol); by 0.03 eV on average and 0.10 at most with a thicker slab (9 holes, in PBEsol); by 0.01 eV on average and 0.08 at most with a finer k-mesh (15 holes, in PBEsol); by 0.03 eV on average and 0.13 at most with a cutoff of 600 eV and exact projectors (9 holes, in r²SCAN). No shift of a surface species from a free molecule was checked against measurements, and such a one also has the error of the face's vacuum level. The lines are for this coverage, and include the field of the species in the other cells. In three PBEsol tests outside metals, a quarter of the coverage moved a line by 0.14 to 0.37 eV, or 14 to 27% of the species' change to the vacuum level. A line also depends on its structure: bonds 0.02 Å shorter moved one molecule's Hf 4f by 0.22 eV.", "substrate": {"about": "Its own lines are of a hole on one atom near the clean slab's middle, which is only 4 Å under its outermost atoms, moved by their initial-state shifts to the mean of that element's atoms there.", "binding_energy_eV": {"Si 2p3/2": {"r²SCAN": 104.24, "HSE06": 104.29, "PBEsol": 104.34}}, "standard_deviation_of_those_atoms'_levels_in_r²SCAN_eV": {"Si": 0.17}, "electronic_permittivity_in_the_slab's_middle_in_r²SCAN": 12.7, "change_of_the_vacuum_level_from_the_clean_face's_in_r²SCAN_eV": 0.79}, "lines": [{"line": "Ru 3d5/2", "atom": "Ru1", "which_is": "Ru in O4Ru, bonded to 4 O", "atoms_like_it_with_itself": 1, "bond_lengths_ang": {"O": [2.0, 2.01, 2.02, 2.04]}, "height_over_the_clean_face's_outermost_heavy_atom_ang": 1.2, "doubt": "Its energy was slow to settle, probably as electrons drifted into a level that the hole pulls down. So every functional's value may include some or all of that transfer, and a measured line may be split, or lie higher. The atom has a moment, so its measured line is split by the hole's spin, and this is only about the mean of those parts.", "binding_energy_eV": {"r²SCAN": 285.96, "HSE06": 286.15, "PBEsol": 285.42}, "shifts": [{"from": "free RuO4's Ru bonded to 4 O", "eV": {"r²SCAN": -9.69, "HSE06": -10.06, "PBEsol": -9.42}, "initial-state_part_in_r²SCAN_eV": -5.74, "final-state_part_in_r²SCAN_eV": -3.95}], "in_r²SCAN": {"bader_charge_without_and_with_the_hole_e": [1.15, 0.79], "species'_gain_of_bader_electrons_with_the_hole": 0.91, "moment_without_and_with_the_hole_muB": [1.65, 0.59], "correction_for_the_hole's_images_already_included_eV": 2.21}}, {"line": "O 1s", "atom": "O2", "which_is": "O in O4Ru, bonded to Ru, and to Si of the surface", "atoms_like_it_with_itself": 2, "bond_lengths_ang": {"Ru": [2.01], "surface Si": [1.63]}, "height_over_the_clean_face's_outermost_heavy_atom_ang": 1.2, "binding_energy_eV": {"r²SCAN": 534.41, "HSE06": 534.28, "PBEsol": 534.51}, "shifts": [{"from": "free RuO4's O bonded to Ru", "eV": {"r²SCAN": -4.91, "HSE06": -5.11, "PBEsol": -4.91}, "initial-state_part_in_r²SCAN_eV": -2.93, "final-state_part_in_r²SCAN_eV": -1.98}], "in_r²SCAN": {"bader_charge_without_and_with_the_hole_e": [-1.3, -0.82], "species'_gain_of_bader_electrons_with_the_hole": 0.42, "correction_for_the_hole's_images_already_included_eV": 2.42}}, {"line": "O 1s", "atom": "O3", "which_is": "O in O4Ru, bonded to Ru, and to Si of the surface", "atoms_like_it_with_itself": 2, "bond_lengths_ang": {"Ru": [2.04], "surface Si": [1.6]}, "height_over_the_clean_face's_outermost_heavy_atom_ang": 1.3, "binding_energy_eV": {"r²SCAN": 534.78, "HSE06": 534.76, "PBEsol": 534.77}, "shifts": [{"from": "free RuO4's O bonded to Ru", "eV": {"r²SCAN": -4.54, "HSE06": -4.62, "PBEsol": -4.64}, "initial-state_part_in_r²SCAN_eV": -2.52, "final-state_part_in_r²SCAN_eV": -2.02}], "in_r²SCAN": {"bader_charge_without_and_with_the_hole_e": [-1.31, -0.82], "species'_gain_of_bader_electrons_with_the_hole": 0.44, "correction_for_the_hole's_images_already_included_eV": 2.42}}, {"line": "Si 2p3/2", "atom": "Si4", "which_is": "surface Si bonded to 2 Si, and to O of the species", "atoms_like_it_with_itself": 2, "bond_lengths_ang": {"Si": [2.33, 2.39], "species O": [1.6]}, "height_over_the_clean_face's_outermost_heavy_atom_ang": -0.3, "binding_energy_eV": {"r²SCAN": 105.06, "HSE06": 105.23, "PBEsol": 105.01}, "shifts": [{"from": "the substrate's own line", "eV": {"r²SCAN": 0.82, "HSE06": 0.94, "PBEsol": 0.67}, "initial-state_part_in_r²SCAN_eV": 0.58, "final-state_part_in_r²SCAN_eV": 0.24}], "in_r²SCAN": {"bader_charge_without_and_with_the_hole_e": [0.96, 0.17], "correction_for_the_hole's_images_already_included_eV": 2.29}}, {"line": "Si 2p3/2", "atom": "Si5", "which_is": "surface Si bonded to 3 Si, and to O of the species", "atoms_like_it_with_itself": 2, "bond_lengths_ang": {"Si": [2.33, 2.39, 2.44], "species O": [1.63]}, "height_over_the_clean_face's_outermost_heavy_atom_ang": -0.3, "binding_energy_eV": {"r²SCAN": 104.48, "HSE06": 104.5, "PBEsol": 104.54}, "shifts": [{"from": "the substrate's own line", "eV": {"r²SCAN": 0.23, "HSE06": 0.2, "PBEsol": 0.2}, "initial-state_part_in_r²SCAN_eV": -0.02, "final-state_part_in_r²SCAN_eV": 0.25}], "in_r²SCAN": {"bader_charge_without_and_with_the_hole_e": [0.99, -0.13], "range_of_the_like_atoms'_initial-state_shifts_from_this_one_eV": [0.0, 0.06], "correction_for_the_hole's_images_already_included_eV": 2.29}}], "agreement_of_the_functionals": {"shifts_whose_sign_they_agree_on": 5, "shifts_whose_sign_they_disagree_on": 0, "their_mean_span": "0.25 eV, or 6% of the shifts' mean size"}, "clean_face's_top_atoms'_binding_energies_in_r²SCAN_eV": ["Si bonded to 3 Si, 0.0 Å deep: 103.74", "Si bonded to 4 Si, 1.5 Å deep: 104.27", "Si bonded to 3 Si, 0.7 Å deep: 104.46"], "structure": {"about": "In Å, with z along the outward normal. The atoms with lines are numbered, and the rest of the species and the slab's nearest atoms follow.", "cell_ang": [[10.872, 0.0, 0.0], [0.0, 10.872, 0.0], [0.0, 0.0, 21.0]], "atoms": ["Ru1 0.00 0.00 0.00", "O2 2.01 0.09 0.06", "O3 -2.04 0.01 0.17", "Si4 -0.02 -2.17 -1.44", "Si5 0.59 2.33 -1.47", "O 0.04 -2.02 0.16", "O 0.07 2.00 0.04", "Si -2.09 -0.01 -1.43", "Si 2.28 0.58 -1.47", "Si -1.14 1.57 -2.84", "Si 1.56 -1.17 -2.83", "Si -1.31 -3.84 -2.56", "Si 1.63 4.21 -2.52", "Si 2.83 2.85 -4.05", "Si -3.77 -1.23 -2.62", "Si 0.13 0.12 -4.19"]}, "run_times": ["the ground state of a slab in VASP, in PBEsol and then r²SCAN, with its answer to a field (77 atoms): 871 s on 16 vCPUs (Intel Xeon).", "the ground state of a slab in VASP, in PBEsol and then r²SCAN and then HSE06 (77 atoms): 1,138 s on 16 vCPUs (AMD EPYC).", "a core hole of a slab in VASP, in PBEsol and then r²SCAN, 5 runs (77 atoms): 377 to 502 s each on 16 vCPUs (AMD EPYC, Intel Xeon).", "a core hole of a slab in VASP, in PBEsol and then r²SCAN and then HSE06, 5 runs (77 atoms): 691 to 1,253 s each on 16 vCPUs (AMD EPYC)."]}